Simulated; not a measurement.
{"step": "SiHCl2* → SiHCl* + Cl*", "face": "Rh(111)", "about": "Part of a network of reactions for the thermal atomic layer deposition of Rh on itself. The slab was cut from the crystal at rev-vdW-DF2's lattice (a = 3.811 Å), and is 6.6 Å thick, with its lowest 50% of atoms held. In rev-vdW-DF2's tests of this slab with Cl, CO and an adatom, a finer k-mesh than the energies' moved an energy of adsorption by up to 0.01 eV (0.6%), a wider cell (where the site was the same) by 0.04 eV (2.1%), and more held layers by 0.06 eV (3.0%), where the percentages are of those energies' mean size. The clean slab has no moment in rev-vdW-DF2, but r²SCAN+rVV10 has a magnetic state that is 3 meV an atom lower, which isn't used.", "method": "Plane-wave PAW DFT in our DFT code. rev-vdW-DF2 made the structures and vibrations, from starts that learned potentials proposed, and r²SCAN+rVV10, optB88-vdW and RPBE are single points on those structures. optB88-vdW is close kin to rev-vdW-DF2, so their agreement shows little, and RPBE has no dispersion, so it binds large fragments too weakly. A star marks what is adsorbed. Each fragment is alone in its cell on a clean face, where a film that grows is crowded and rough. Energies are electronic, with no zero-point energy unless they say so. The slab is Rh64, with its lowest 32 atoms held, in a cell of 1.01 nm² by 22.5 Å, with a dipole correction. Its k-mesh is 2×2 shifted for structures and 3×3 shifted for energies, which are extrapolated from a Gaussian smearing of 0.2 eV. Each energy had a search for lower electronic states. rev-vdW-DF2's also tested for a magnet, and the other methods have spin only where it found one. Wavenumbers are with the slab held still, so by the reduced mass the stretch of a bond to one of its atoms is too low, by up to about half where that atom is much the lighter. Reactants and products are each at their lowest found, and apart, from runs that aren't among those timed here. Atoms count as bonded within 1.22 times the sum of their covalent radii plus 0.1 Å, and hollows of different stacking aren't told apart.", "search": "The learned potential PET-MAD began 18 scans and 40 guesses with the bonds half made, and refined the lowest, which it also tried at 24 other places. Another learned potential climbed from 32 copies of the lowest tops. DFT tried 3 of the lowest paths, and a lower one may exist. Moves between sites and conformers are taken to be faster than the step. One calculator jumped between all these structures, which is the likely cause of any warning on its trajectory's energy.", "known_errors": ["Against 15 barriers of small molecules on Ru, Rh, Ir and NiAl, derived from measurements (three are those of functionals that match molecular beams, one of them RPBE), the mean absolute error was 0.41 eV (46% of the mean size) in rev-vdW-DF2, 0.50 (55%) in r²SCAN+rVV10, 0.35 (39%) in optB88-vdW and 0.16 (18%) in RPBE. On average rev-vdW-DF2 put the 7 from the gas 0.56 eV (77%) too low, the 5 splittings on the surface 0.29 eV (31%) too low and the 3 recombinations 0.28 eV (22%) too high. In rev-vdW-DF2, 29 differences between them of over 0.2 eV (0.87 on average) were 58% off, and 86% had the right sign. So rev-vdW-DF2 missed our pass mark (0.2 eV and 25%, with differences under 50% off and 85% right in sign). RPBE met it. Trends between faces are barely tested. No measured case had a halogen, a precursor or a large ligand, or was on Mo or a silicide.", "A random 162 steps were searched again on PET-MAD alone, about three times as hard and from another seed. In rev-vdW-DF2 its top was over 0.1 eV lower (about 14% of a typical barrier) in 24, and that much higher in 11. Only 10 of the lower ones were converged saddles that lead to the products, and those were at most 0.5 eV lower.", "As a test of the program alone, VASP made r²SCAN+rVV10 single points on the same structures for 1099 steps of smaller fragments without spin. Its barriers differed from our DFT code's by a mean 0.004 eV (0.6% of their mean size), and by at most 0.03."], "outcome": "The top is a saddle that was converged on DFT's forces, with a negative curvature along its mode. DFT relaxations from its two sides gave the structures before and after it. Those could stop at 0.05 eV/Å, so either may be a shelf and no true minimum.", "top_above_the_reactants_eV": {"rev-vdW-DF2": 0.05, "r²SCAN+rVV10": 0.03, "optB88-vdW": 0.09, "RPBE": 0.07, "range": "0.06 eV, of values near zero (0.06 eV without RPBE)"}, "reaction_energy_eV": {"rev-vdW-DF2": -0.65, "r²SCAN+rVV10": -0.75, "optB88-vdW": -0.58, "RPBE": -0.51, "range": "0.24 eV, 39% of their mean size (0.17 eV without RPBE)", "signs": "agree"}, "rates": {"about": "By transition-state theory, at kT/h over the highest in free energy of the top and the two sides, with no tunnelling, diffusion or count of equivalent paths. Where two fragments meet, a constant is per site, and is to be multiplied by both coverages. The adsorbate's atoms vibrate harmonically on a rigid slab, with imaginary modes and those under 50 cm⁻¹ raised to that, which understates the entropy of what is loosely bound.", "°C": [200, 300, 400], "forward": {"rev-vdW-DF2_zero_point_change_to_the_top_eV": -0.01, "rev-vdW-DF2_prefactor_over_the_top_at_300_°C_per_s": "2.4e+12", "log10_rate_constant_per_s": {"rev-vdW-DF2": [11.9, 12.0, 12.1], "r²SCAN+rVV10": [12.2, 12.2, 12.3], "optB88-vdW": [11.6, 11.7, 11.8], "RPBE": [11.8, 11.9, 12.0], "range": [0.6, 0.5, 0.5], "range_without_RPBE": [0.6, 0.5, 0.5]}}, "backward": {"rev-vdW-DF2_zero_point_change_to_the_top_eV": 0.0, "rev-vdW-DF2_prefactor_over_the_top_at_300_°C_per_s": "5.2e+12", "log10_rate_constant_per_s": {"rev-vdW-DF2": [5.1, 6.5, 7.4], "r²SCAN+rVV10": [4.3, 5.8, 6.8], "optB88-vdW": [5.6, 6.8, 7.7], "RPBE": [6.5, 7.6, 8.3], "range": [2.2, 1.8, 1.5], "range_without_RPBE": [1.3, 1.0, 0.9]}}}, "in_rev-vdW-DF2": {"apart": {"SiHCl2*": "Cl to 1 Rh (×2); Si to 3 Rh", "Cl*": "Cl to 3 Rh", "SiHCl*": "Si to 3 Rh; Cl to 1 Rh"}, "along_the_path": {"before": {"eV_against_the_top_on_the_structures_mesh": -0.04, "parting_Cl1–Si2_Å": 2.18, "bonded": "Cl to 1 Rh (×2); Si to 3 Rh"}, "top": {"eV_against_the_top_on_the_structures_mesh": 0.0, "parting_Cl1–Si2_Å": 2.35, "bonded": "Cl to 1 Rh (×2); Si to 3 Rh"}, "after": {"eV_against_the_top_on_the_structures_mesh": -0.5, "parting_Cl1–Si2_Å": 3.33, "bonded": "Cl to 3 Rh; Si to 3 Rh; Cl to 1 Rh"}}, "at_the_top": {"bonds_to_the_slab_Å": {"Cl1–Rh(s)": [2.43], "Si2–Rh(s)": [2.29, 2.41, 2.83], "Cl4–Rh(s)": [2.5]}, "own_bonds_Å": {"Cl1–Si2": 2.35, "Si2–H3": 1.49, "Si2–Cl4": 2.18}, "bader_charge_e": 0.2, "bader_charges_e": {"Cl1": -0.53, "Si2": 1.95, "H3": -0.59, "Cl4": -0.62}, "work_function_eV": {"clean": 5.43, "with_it": 5.26}, "d_band_centre_of_the_bonded_atoms_when_clean_eV": -1.77, "largest_move_of_a_slab_atom_Å": 0.15, "wavenumbers_cm-1": "43i 41 52 126 146 182 274 306 385 674 688 2130", "structure_Å": "Cl1 0.00 0.00 2.47; Si2 -0.75 -2.17 1.96; H3 -1.56 -2.23 3.21; Cl4 1.08 -3.18 2.59; Rh(s) -0.24 -0.68 0.14; Rh(s) -1.62 -3.10 0.05; Rh(s) 1.15 -3.10 0.09"}}, "run_times": ["a search for a fragment's poses with the learned potential PET-MAD (68 atoms): 506 s on 16 vCPUs (AMD EPYC).", "a search for a step's saddles with the learned potential PET-MAD (68 atoms): 634 s on 16 vCPUs (AMD EPYC).", "rev-vdW-DF2 search for a saddle and its ends in our DFT code, with the learned potential PET-MAD choosing the steps, 2 runs (68 atoms): 980 to 2,730 s each on 16 vCPUs (Intel Xeon).", "rev-vdW-DF2 relaxation of a slab in our DFT code (64 atoms): 27 s on 16 vCPUs (AMD EPYC).", "rev-vdW-DF2 single point on a slab in our DFT code, with a search for lower electronic states, 3 runs (64 to 68 atoms): 21 to 254 s each on 16 vCPUs (AMD EPYC).", "r²SCAN+rVV10 single point on a slab in our DFT code, with a search for lower electronic states, 2 runs (64 to 68 atoms): 103 to 249 s each on 16 vCPUs (AMD EPYC, Intel Xeon).", "optB88-vdW single point on a slab in our DFT code, with a search for lower electronic states, 2 runs (64 to 68 atoms): 36 to 43 s each on 16 vCPUs (AMD EPYC).", "RPBE single point on a slab in our DFT code, with a search for lower electronic states, 2 runs (64 to 68 atoms): 26 to 45 s each on 16 vCPUs (AMD EPYC).", "searches for saddles and their ends with a learned potential, and not DFT (68 atoms): 17 s on one shared H100.", "rev-vdW-DF2 force constants of an adsorbate by finite differences in our DFT code (68 atoms): 898 s on 16 vCPUs (Intel Xeon)."]}